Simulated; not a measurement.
{"material": "amorphous Al₇₅Ge₂₀Zr₅ oxide", "family": "silicate glasses and oxynitrides", "design": {"base": "Al", "second": "Ge", "second_percent": 20, "third": "Zr", "third_percent": 5, "fourth": null, "fourth_percent": 0, "nitrogen": 0}, "nominal_atomic_percent": {"Al": 28.57, "Ge": 7.62, "O": 61.9, "Zr": 1.9}, "method": "The learned potential PET-MAD-S 1.6 cooled 6 melts of about 98 atoms (starting temperature 3100 to 3600 K) at 68 to 80 K/ps, with its pressure corrected to DFT's, to 45% of their starting temperature, and then to 300 K in a few ps. r²SCAN+rVV10 then relaxed each glass's atoms and volume at 0 K. Springs kept the hot anions from pairing. So fast a quench leaves more disorder than a real glass has, and the composition may really crystallise or unmix. VASP then calculated the cells in r²SCAN+rVV10 at one k-point, without spin. A cell counts as relaxed if no force is over 0.15 eV/Å. A learned potential proposes how the ions follow a strain or a field, and directions in which it slides are pinned. That can leave one cell's modulus a fifth too high. The moduli are Voigt's averages, an upper bound. Neighbours are counted within 1.32 times the cation's usual distance to its three nearest anions, and their means are over the cations. The mean bond length averages each kind of bond's median. The formation energy is from the elements' crystals and molecules, whose runs had their own cutoff and k-meshes, with no correction. The electrons' responses are plain r²SCAN's. The spectrum is of independent electrons on a finer mesh, with the empty bands raised by HSE06's shift. Tauc's line is fitted where α is 30,000 to 200,000 per cm, and no gap is given where it ends well below the cells' lowest transitions. The index is at 633 nm, from ε∞ in a finite field, with that spectrum's dispersion.", "check_against_measurements": {"summary": "Against measurements on dense films and bulk glasses of oxides and oxynitrides, this method's mean error, and its root-mean-square error in a change, were: density 1% low and 5% (45 cases); Young's modulus 18% low and 21% (29 cases); index 1% high and 3% (34 cases); dielectric constant κ 3% low and 37% (76 cases); Tauc gap 13% low and 23% (31 cases, and 1 with no value). Over amorphous materials of all sorts, they were 1% high and 2% for 50 bond lengths, and 1% high and 13% for 53 coordination numbers. No formation energy or thermal conductivity was compared.", "properties": {"density": {"bar": "met", "least_change_taken_as_resolved": "12%"}, "Young's modulus": {"bar": "missed, with an error in a change of 21% (23% among films), against a bar of 11% and 64% for predicting no change", "least_change_taken_as_resolved": "26%"}, "refractive index": {"bar": "missed, with an error in a change of 4.1% among films, against a bar of 3.5% and 19% for predicting no change", "least_change_taken_as_resolved": "7%"}, "dielectric constant κ": {"bar": "missed, with an error in a change of 37% (45% among films), against a bar of 15% and 90% for predicting no change", "least_change_taken_as_resolved": "45%"}, "Tauc gap": {"bar": "missed, with an error in a change of 23%, against a bar of 9% and 39% for predicting no change", "least_change_taken_as_resolved": "26%"}, "mean bond length": {"bar": "missed, with an error in a change of 2.7% among films, against a bar of 2% and 22% for predicting no change", "least_change_taken_as_resolved": "4%"}, "mean coordination number": {"bar": "missed, with an error in a change of 13% (15% among films), against a bar of 10% and 69% for predicting no change", "least_change_taken_as_resolved": "17%"}}}, "density_g_per_cm3": {"mean": 3.684, "standard_error": 0.045, "cells": 6}, "youngs_modulus_gpa": {"mean": 130.799, "standard_error": 7.499, "cells": 6}, "refractive_index": {"mean": 1.728, "standard_error": 0.007, "cells": 4}, "static_dielectric_constant": {"mean": 9.406, "standard_error": 0.211, "cells": 4}, "tauc_gap_ev": {"mean": 4.956, "standard_error": 0.107, "cells": 4}, "mean_coordination": {"mean": 4.696, "standard_error": 0.046, "cells": 6}, "mean_bond_length_angstrom": {"mean": 1.83, "standard_error": 0.004, "cells": 6}, "formation_energy_ev_per_atom": {"mean": -2.898, "standard_error": 0.012, "cells": 6}, "reuss_lower_bound_on_youngs_modulus_gpa": 111.443, "neighbours": {"Al": {"O": {"number": 4.655, "median_distance_angstrom": 1.814}}, "Ge": {"O": {"number": 4.422, "median_distance_angstrom": 1.784}}, "O": {"Al": {"number": 2.148, "median_distance_angstrom": 1.814}, "Ge": {"number": 0.547, "median_distance_angstrom": 1.784}, "Zr": {"number": 0.195, "median_distance_angstrom": 2.139}}, "Zr": {"O": {"number": 6.455, "median_distance_angstrom": 2.139}}}, "spectrum": {"note": "Near and below the gap it includes the defect states that so fast a quench leaves.", "photon_energy_ev": [4.0, 4.5, 5.0, 5.5, 6.0, 6.5, 7.0, 7.5, 8.0], "epsilon_2": [0.0, 0.001, 0.013, 0.111, 0.307, 0.588, 0.878, 1.187, 1.334]}, "notes_on_the_results": {"remarks": ["HSE06's highest filled and lowest empty levels at Γ, which may be a defect's, lie 4.76, 4.79, 4.86, 4.43 eV apart in the cells. It puts the six levels on each side of the gap 1.27 eV further apart, on average, than r²SCAN does.", "Tauc's line is fitted to the cells' mean r²SCAN spectrum of independent electrons, raised by that much, where α is 30,000 to 200,000 cm⁻¹. α first reaches 10,000 cm⁻¹ at 5.40 eV and 100,000 cm⁻¹ at 6.55 eV.", "The cells' own indices are 1.742, 1.739, 1.710, 1.724, and those cells' mean density is 3.633 g/cm³."]}, "run_times": ["melt and quench on the learned potential PET-MAD-S 1.6 (with VASP's single points, to correct its pressure), 6 runs (97 to 100 atoms): 6,809 to 7,153 s each on 4 vCPUs (AMD EPYC).", "r²SCAN+rVV10 relaxation in VASP, 6 runs (97 to 100 atoms): 329 to 530 s each on 16 vCPUs (AMD EPYC, Intel Xeon).", "r²SCAN response to a field in VASP, 4 runs (97 to 100 atoms): 599 to 2,331 s each on 16 vCPUs (AMD EPYC, Intel Xeon).", "r²SCAN+rVV10 force constants in VASP, 4 runs (97 to 100 atoms): 668 to 944 s each on 16 vCPUs (AMD EPYC, Intel Xeon).", "r²SCAN+rVV10 elastic constants in VASP, 6 runs (97 to 100 atoms): 1,176 to 2,446 s each on 16 vCPUs (AMD EPYC, Intel Xeon).", "HSE06 levels in VASP, 4 runs (97 to 100 atoms): 111 to 287 s each on 16 vCPUs (Intel Xeon).", "r²SCAN optical spectrum in VASP, 4 runs (97 to 100 atoms): 539 to 1,205 s each on 16 vCPUs (AMD EPYC, Intel Xeon)."]}